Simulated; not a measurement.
{"formula": "EuPS3", "space_group": "P2_1/c", "property": "dielectric response", "method": {"name": "r²SCAN finite displacements for the vibrations and the Born charges, by forces and Berry phases, and HSE06 perturbation theory for the electronic permittivity, at 0 K, in its magnetic order", "program": "dft", "known_error": "In our tests of this method on magnetic insulators in which HSE06 gave a value, most of them with a U, the electronic permittivity was typically 5% from the measured one (12 crystals, whose mean errors reached 10%), and the static one typically 7% (15, many measured at room temperature, whose mean errors reached 21%)."}, "notes": ["Perturbation theory here doesn't take r²SCAN with spin, so the electronic permittivity is HSE06's, on the same structure. In our tests HSE06's electronic permittivity was 5% below the measured one in MnO, but 20 and 51% above it in two compounds of Eu.", "The indices and the reflectance, at normal incidence, hold well below the gap and above the vibrations, and the polarisability is by Clausius and Mossotti's relation. A single permittivity is a mean over directions, and the single index and the reflectance follow from the mean electronic permittivity. The principal indices are listed lowest first, and the birefringence is their spread.", "Tensors have x along a and y in the plane of a and b, and a Born tensor is that of the atom at its site's listed position, with a row for each direction of the field. An element's sites are numbered in the structure's order.", "The listed frequencies are harmonic, at Γ and transverse, with each degenerate set given once. Stability away from Γ wasn't calculated.", "The remaining notes are on the crystal's structure and ground state.", "r²SCAN can make the volume of a compound of divalent Eu 5% too small.", "r²SCAN puts europium's filled 4f states too high, so the real gap may be much wider than r²SCAN's.", "r²SCAN can choose the wrong magnetic order, or give one to a crystal that really has none."], "caution": "Some of these results are doubtful; see the notes after them.", "structure": {"cell": {"a": 6.634, "b": 7.555, "c": 11.288, "beta": 124.29}, "sites": [["Eu", "4e", 0.2073, 0.1163, 0.2494], ["P", "4e", 0.132, 0.6071, 0.0661], ["S", "4e", 0.0856, 0.1989, 0.9397], ["S", "4e", 0.2812, 0.6874, 0.9599], ["S", "4e", 0.369, 0.4995, 0.2609]], "relaxed_in": "r²SCAN", "starting_structure": "a measured one from the Crystallography Open Database"}, "values": {"static_permittivity": 8.51, "electronic_permittivity": 4.95, "ionic_permittivity": 3.57, "refractive_index": 2.22, "principal_refractive_indices": [2.212, 2.216, 2.243], "birefringence": 0.031, "reflectance_below_the_gap": 0.144, "electronic_polarisability_Å3_per_formula_unit": 15.8, "static_permittivity_tensor": [[9.17, 0, 0], [0, 7.86, 0], [0, 0, 8.51]], "electronic_permittivity_tensor": [[4.96, 0, -0.06], [0, 4.89, 0], [-0.06, 0, 4.98]], "born_charges_e": [{"site": "Eu", "mean": 2.41, "tensor": [[2.52, 0.05, -0.03], [0.11, 2.32, -0.23], [0.08, -0.46, 2.4]]}, {"site": "P", "mean": 2.15, "tensor": [[2.34, -0.4, -0.21], [-0.57, 1.95, -0.65], [-0.31, -0.43, 2.18]]}, {"site": "S1", "mean": -1.51, "tensor": [[-1.47, 0.53, 0.27], [0.57, -1.92, -0.09], [0.27, -0.13, -1.15]]}, {"site": "S2", "mean": -1.53, "tensor": [[-1.96, -0.05, 0.27], [-0.12, -1.05, 0.15], [0.22, -0.06, -1.57]]}, {"site": "S3", "mean": -1.52, "tensor": [[-1.42, -0.07, -0.3], [-0.11, -1.3, 0.38], [-0.27, 0.5, -1.85]]}], "infrared_active_frequencies_cm-1": [68, 69, 69, 101, 103, 108, 110, 114, 126, 138, 139, 168, 173, 182, 186, 224, 231, 246, 247, 277, 281, 439, 442, 569, 575, 598, 601], "permittivity_that_each_adds": [0.01, 0.01, 0.35, 0.71, 0.42, 0.6, 0.07, 0.18, 0.06, 0.03, 0.24, 0.03, 0.05, 0.01, 0.03, 0.0, 0.1, 0.06, 0.01, 0.07, 0.1, 0.04, 0.03, 0.16, 0.04, 0.1, 0.05], "other_optical_frequencies_cm-1": [58, 61, 66, 70, 78, 90, 107, 107, 138, 141, 149, 150, 192, 195, 202, 207, 214, 215, 256, 257, 267, 270, 375, 377, 550, 550, 567, 574, 587, 601], "highest_polar_longitudinal_frequency_cm-1": 617}, "ground_state": {"method": "r²SCAN", "program": "dft", "energy_above_hull_meV_per_atom": 0, "magnetic_order": "ferromagnetic"}, "notes_on_the_results": {"notes": ["Of the 3.57 that the ions add to the mean permittivity, 0.71 comes from the vibration at 101 cm⁻¹ (kinetic energy 52% Eu, 38% S and 10% P), 0.60 from that at 108 cm⁻¹ (45% S, 39% Eu and 16% P) and 0.42 from that at 103 cm⁻¹ (50% S, 37% Eu and 14% P). The lowest vibration that adds 0.1 or more is at 69 cm⁻¹ (71% Eu and 21% S), and adds 0.35. The polar vibrations' mean frequency, weighted by what each adds and taken over inverse squares, is 112 cm⁻¹.", "The lowest optical vibration's kinetic energy is 86% Eu and 12% S, and the highest one's 61% P and 39% S.", "Where the gap without exact exchange is narrow or closed, as it is here, HSE06's electronic permittivity can be far off.", "The structure's symmetry forbids piezoelectricity.", "For comparison, the crystal was relaxed again and calculated wholly in PBEsol, with a U of 8.8 eV on Eu. Its volume there is 3.0% smaller. Its gap on the k-mesh is then 2.83 eV. That gives a mean electronic permittivity of 5.77 and a static one of 9.64, with the lowest vibration at 59 cm⁻¹. That relaxation, and any run in PBEsol with phonons or Berry phases, count in this record's times, but not in its values."]}, "run_times": {"this_property": ["r²SCAN finite-difference Γ-point phonons with their ground state (20 atoms, 54 k-points, spin-polarised): 11 min on 16 vCPUs (AMD EPYC).", "r²SCAN single point with Berry-phase polarisation, 31 runs (20 atoms, 120 k-points, spin-polarised): 25 to 82 s each on 16 vCPUs (AMD EPYC), summing to 30 min.", "HSE06 single point (20 atoms, 24 k-points, spin-polarised): 49 s on 16 vCPUs (AMD EPYC).", "HSE06 DFPT permittivity and Born charges with their ground state (20 atoms, 24 k-points, further k-points of its own for the field's response, spin-polarised): 9.6 min on 32 vCPUs (AMD EPYC).", "PBEsol+U single point (20 atoms, 24 k-points, spin-polarised): 18 s on 4 vCPUs (AMD EPYC).", "PBEsol+U single point (20 atoms, 96 k-points, spin-polarised): 17 s on 16 vCPUs (AMD EPYC).", "PBEsol+U relaxation (20 atoms, 24 k-points, spin-polarised, 7 steps): 12 s on 16 vCPUs (AMD EPYC).", "PBEsol+U single point with band energies, 2 runs (20 atoms, 96 k-points, spin-polarised): 20 s (bands at 25 k-points) and 47 s (bands at 75 k-points) on 16 vCPUs (AMD EPYC).", "PBEsol+U DFPT Γ-point phonons, permittivity and Born charges with their ground state (20 atoms, 36 k-points, further k-points of its own for the field's response, spin-polarised): 3.3 min on 16 vCPUs (AMD EPYC).", "Together these used 18 vCPU-hours."]}}